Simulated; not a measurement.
{"formula": "Hf3N4", "space_group": "I-43d", "property": "the thermal expansion, the Grüneisen parameter, and the volume and bulk modulus when warm", "method": {"name": "quasi-harmonic phonons, starting from the crystal as relaxed in r²SCAN", "program": "The DFT code; the learned potential PET-OMAD; the learned potential PET-MAD; the learned potential PET-OMat", "settings": {"functional": "r2SCAN", "axes": false}, "run_in": "r²SCAN", "by_quantity": ["bulk modulus: r²SCAN, Reuss's bound at 300 K", "Grüneisen parameter, linear thermal expansion: r²SCAN, quasi-harmonic to first order, at 300 K", "heat capacity: r²SCAN, quasi-harmonic to first order, at constant pressure, with the electrons' part, if any, at 300 K", "mean linear thermal expansion: r²SCAN, quasi-harmonic to first order"], "in_general": "Phonons at a few wavevectors are calculated with the crystal pulled and pushed, after relaxing it in the chosen functional. Grüneisen's relation gives the expansion, at the volume of 0 K. Further anharmonicity and magnetic disorder are left out. For 50 simple crystals at 300 K, PBEsol and r²SCAN were typically 5–10% off measurement, and one time in ten a quarter off (Adachi, 2009; Corruccini and Gniewek, 1961; others). The DFT code gives the forces and stresses. Our own scripts take the compliance and the phonons by finite differences, and sum over the modes. Learned potentials, on structures that they relaxed, usually guide the choice of wavevectors and swelling.", "caveats": ["Learned potentials only chose its wavevectors and screened its stability.", "Here the full approximation takes each frequency as a straight line in the strain. In our test on seven cubic crystals, a fifth to a third of its rise over the first-order value came from that simplification.", "This first-order formula was chosen here over the full quasi-harmonic one because it matched measured expansions better, and this crystal may have been among those compared."]}, "caution": "Some of these results are doubtful; see the notes after them.", "values": {"mean_linear_thermal_expansion_at_300_K_by_r²SCAN_in_10⁻⁶/K": 9.9, "mean_linear_thermal_expansion_from_300_to_1000_K_by_r²SCAN_in_10⁻⁶/K": 11.1, "mean_Grüneisen_parameter_at_300_K_by_r²SCAN": 2.13, "thermal_pressure_coefficient_at_300_K_by_r²SCAN_in_MPa/K": 6.16, "Reuss_bulk_modulus_at_300_K_by_r²SCAN_in_GPa": "196.5 (and 217.2 at 0 K without vibrations)", "heat_capacity_at_constant_pressure_at_300_K_by_r²SCAN_in_J/(K·mol_of_atoms)": 19.3, "volume_at_300_K_with_vibrations_by_r²SCAN_in_Å³_per_atom": "10.91 (and 10.78 without them)", "mean_linear_thermal_expansion_at_300_K_in_the_full_quasi-harmonic_approximation_by_r²SCAN_in_10⁻⁶/K": 11.0, "share_of_the_positive_part_of_the_expansion_at_300_K_that_modes_with_a_negative_Grüneisen_parameter_cancel_by_r²SCAN_in_%": 0}, "structure": {"cell": {"a": 6.708}, "sites": [["Hf", "12a", 0.375, 0, 0.25], ["N", "16c", 0.0649, 0.0649, 0.0649]], "relaxed_in": "r²SCAN", "starting_structure": "a measured one from the Crystallography Open Database"}, "notes_on_the_results": {"notes": ["Thermal expansion, quasi-harmonic to first order, in the DFT code with r²SCAN. The phonons are frozen waves at one special wavevector, in a supercell of 28 atoms, with the crystal pulled and pushed by up to 0.8%. The wavevectors were chosen by the learned potentials PET-OMAD and PET-MAD, which give 8.6 and 8.1 × 10⁻⁶/K for the mean coefficient, on structures that the potentials relaxed and DFT didn't. In our tests such a set typically missed a denser one's mean coefficient by 1%, and one time in ten by 4%.", "At 300 K the mean linear coefficient is 9.9 × 10⁻⁶/K. The mean coefficient is 6.0 at 100 K, 8.6 at 200 K, 10.6 at 400 K, 11.0 at 500 K, 11.3 at 700 K, 11.5 at 1000 K and 11.6 at 1300 K, and averages 11.1 from 300 to 1000 K. The modes and the stiffness are kept as at 0 K, so a real crystal's coefficient usually rises further when hot.", "At 300 K the coefficient is the mean Grüneisen parameter, 2.13, times the heat capacity, 2.89 J/(K cm³), over three times the bulk modulus, 206.5 GPa by Reuss's bound, all at the volume that zero-point motion gives at 0 K. The first two multiply to the thermal pressure coefficient, by which the pressure rises at fixed volume: 6.16 MPa/K. The full quasi-harmonic approximation, which lets the crystal soften as it swells, gives 11.0 × 10⁻⁶/K, and in insulators tends to overshoot. Here the full approximation takes each frequency as a straight line in the strain. In our test on seven cubic crystals, a fifth to a third of its rise over the first-order value came from that simplification.", "The lowest third of the modes, at 125 cm⁻¹ on average and with 98% of their kinetic energy on Hf, have a Grüneisen parameter of 3.18, and add 6.3 × 10⁻⁶/K to the mean coefficient. For the middle third (70% on N, and so perhaps on both sides of a gap in the spectrum) those are 1.55 and 2.5, and for the highest (600 cm⁻¹, 99% on N) 1.06 and 1.1. In our test, a finer set of wavevectors typically moved such a parameter by under 0.1, but by up to 0.4, and a frequency by up to 6%. No mode at these wavevectors has a negative Grüneisen parameter.", "Zero-point motion changes the static crystal's volume by +0.63%, and warming to 300 K by a further +0.60%, which makes 10.91 Å³ per atom. That takes the bulk modulus from the static crystal's 217.2 GPa to 196.5. The heat capacity at 300 K is 18.9 J/(K·mol of atoms) at constant volume, and 19.3 at constant pressure.", "The calculated modes' frequencies follow, in cm⁻¹ at the volume of 0 K, with each one's Grüneisen parameter under an even pressure in brackets. At N: 2 × 63 (6.91), 2 × 91 (4.18), 2 × 103 (3.26), 2 × 129 (2.12), 2 × 153 (1.94), 2 × 158 (1.74), 2 × 180 (1.94), 2 × 199 (1.37), 2 × 227 (1.89), 2 × 332 (2.52), 2 × 390 (1.52), 2 × 432 (0.84), 2 × 455 (1.29), 2 × 466 (1.18), 2 × 483 (1.33), 2 × 553 (1.34), 2 × 578 (1.01), 2 × 590 (1.10), 2 × 645 (0.92), 2 × 662 (0.65), 2 × 690 (0.87).", "In DFT the crystal is stable at the wavevectors that were calculated, near the volume that zero-point motion gives it, and hasn't been tested elsewhere. It is stable throughout the zone in the learned potentials PET-OMAD, PET-MAD and PET-OMat, on structures that the potentials relaxed and DFT didn't. Left out are defects, melting and other changes of phase, and any anharmonicity beyond the modes' shift with strain."], "on_the_method": {"caveats": ["The wavevectors were chosen by the learned potentials PET-OMAD and PET-MAD, which give 8.6 and 8.1 × 10⁻⁶/K for the mean coefficient, on structures that the potentials relaxed and DFT didn't. In our tests such a set typically missed a denser one's mean coefficient by 1%, and one time in ten by 4%.", "For the middle third (70% on N, and so perhaps on both sides of a gap in the spectrum) those are 1.55 and 2.5, and for the highest (600 cm⁻¹, 99% on N) 1.06 and 1.1. In our test, a finer set of wavevectors typically moved such a parameter by under 0.1, but by up to 0.4, and a frequency by up to 6%."]}}, "run_times": {"this_calculation": ["The learned potential PET-OMAD, relaxation, and quasi-harmonic phonons in supercells (14-atom unit cell): 1.7 min on 4 vCPUs (AMD EPYC).", "The learned potential PET-MAD, relaxation, and quasi-harmonic phonons in supercells (14-atom unit cell): 2.7 min on 4 vCPUs (AMD EPYC).", "The learned potential PET-OMat, relaxation, and quasi-harmonic phonons in supercells (14-atom unit cell): 98 s on 4 vCPUs (AMD EPYC).", "r²SCAN single point, 8 runs (14 atoms, 6×6×6 k-mesh): 8 to 13 s each on 4 vCPUs (Intel Xeon), summing to 81 s.", "r²SCAN single point, 22 runs (28 atoms, 90 k-points): 26 to 81 s each on 16 vCPUs, summing to 14 min.", "Together these used 4.3 vCPU-hours."]}}